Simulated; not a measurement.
{"formula": "SrCu4P2", "space_group": "P4_2/mnm", "property": "plasma frequency and Fermi velocity", "method": {"name": "r²SCAN", "program": "The DFT code and BoltzTraP2 26.3.1", "known_error": "In our tests on 28 metals, its plasma frequencies missed the measured ones by 13% in the median and were mostly too high, most of all in the magnets Fe and FeSn, at 1.7 and 2.6 times the measured."}, "notes": ["BoltzTraP2 interpolated the bands from 110 irreducible k-points. The sums over the Fermi surface are at 300 K, without spin–orbit coupling. The plasma frequency is Drude's, unscreened. All electrons are taken to have one mean free path λ, which isn't calculated. Correlations that make electrons heavier are left out."], "caution": "The crystal's structure or ground state is in some doubt; see the notes after the results.", "values": {"plasma_frequency_eV": 3.04, "rms_fermi_velocity_1e5_m_per_s": 5.37, "resistivity_times_mean_free_path_1e-16_ohm_m2": 30.9, "lowest_plasma_frequency_eV": 2.53, "highest_plasma_frequency_eV": 3.87, "resistivity_times_mean_free_path_along_best_axis_1e-16_ohm_m2": 19.1, "resistivity_times_mean_free_path_along_worst_axis_1e-16_ohm_m2": 44.8}, "structure": {"cell": {"a": 7.429, "c": 3.808}, "sites": [["Sr", "2a", 0, 0, 0], ["Cu", "8i", 0.1609, 0.5827, 0], ["P", "4f", 0.2793, 0.2793, 0]], "relaxed_in": "r²SCAN", "starting_structure": "a calculated one from the Alexandria database"}, "ground_state": {"method": "r²SCAN", "program": "dft", "energy_above_hull_meV_per_atom": 34, "magnetic_order": "none"}, "notes_on_the_results": {"notes": ["The plasma frequency is 2.53 eV in the ab plane and 3.87 along c, with a root mean square of 3.04. On their own k-mesh, these sums have 0.18 states per eV and atom at the Fermi level.", "The resistivity times λ is 44.8 × 10⁻¹⁶ Ω m² in the ab plane and 19.1 along c, with a harmonic mean of 30.9.", "The remaining notes are on the crystal's structure and ground state.", "Another structure of this formula, one from OQMD in space group R-3m, lies 21 meV per atom below the crystal."]}, "run_times": {"this_property": ["r²SCAN single point with band energies (14 atoms, 216 k-points, bands at 48 k-points): 67 s on 4 vCPUs (Intel Xeon).", "r²SCAN single point with band energies, 2 runs (14 atoms, 216 k-points): 24 s (bands at 110 k-points) and 66 s (bands at 320 k-points) on 16 vCPUs (Intel Xeon).", "BoltzTraP2, band interpolation and Boltzmann transport, 2 runs (14 atoms, 6 bands): 8 s (48 irreducible k-points) and 8 s (110 irreducible k-points) on 4 vCPUs (AMD EPYC).", "Together these used 30 vCPU-minutes."]}}